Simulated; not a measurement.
{"material": "C2/m Ni₃Sn₄(001) on I4/mmm TiGa₃(001)", "family": "joints between two conductors", "design": {"substrate": "TiGa3", "film": "Ni3Sn4", "fit": 1}, "method": "One abrupt interface between two stoichiometric slabs in vacuum, at 0 K, with the film strained to the substrate. Each crystal was relaxed beforehand in r²SCAN+rVV10 in VASP. The learned potential PET-MAD ranked its faces and endings, and with D3 chose the arrangement, and but for a ferromagnet set the film's thinning and inner displacements and each slab's far face, which DFT holds as they are. r²SCAN+rVV10 in our DFT code (PAW, 480 eV, dipole correction) relaxed up to 6 Å on each side of the interface, and the same atoms of each slab alone, for up to three pairs of endings. The values are those of the pair with the highest work of separation less what its two cuts cost in the potential.", "check_against_measurements": {"summary": "The works were compared with published values for 30 pairs. The 6 pairs of solid elements, whose values rest on estimated surface energies, were 0.27 J/m² off (root mean square), but the 24 of a metal on a carbide, nitride or boride, mostly measured as liquid drops and then raised by 28% (the median by which the solid metals' calculated surface energies exceed their liquids' measured surface tensions), were 1.3 J/m² too high on average, and their differences hardly beat predicting none (1.15 against 1.26 J/m²). The work functions of 41 faces, nearly all of elements, were 0.31 eV off, and 0.11 eV too low on average. Works between other compounds, and the distance, are unchecked. About a fifth of the library was added after this comparison: most of its magnets, ordered alloys and semimetals, every crystal of over 24 atoms, and those with Pr, Nd or a noble gas.", "properties": {"work of separation": {"bar": "missed, with an error in a change of 1.18 J/m², against a bar of 0.45 and 1.44 for predicting no change", "least_change_taken_as_resolved": "1.45 J/m²"}, "contact potential": {"bar": "missed, with an error in a change of 0.41 eV, against a bar of 0.30 and 0.82 for predicting no change", "least_change_taken_as_resolved": "0.45 eV"}}}, "known_limit": "Where a line on other endings gives only their values, their warnings weren't printed. Such an ending may have a field, charge in its bands, next to no gap or rearranged atoms, as about half of those in a test of junctions did.", "warnings": ["Nothing tests whether the two crystals would react, or whether this interface could be grown. Other faces, endings or oxygen contents can give very different values."], "substrate": {"formula": "TiGa3", "space_group": "I4/mmm", "lattice_lengths_A": [3.751, 3.751, 8.709], "face": "(001)", "cells_in_the_ending": 1, "outer_planes_before_relaxing": "TiGa, Ga₂ at 2.2 Å", "bare_work_function_eV": 4.34}, "film": {"formula": "Ni3Sn4", "space_group": "C2/m", "lattice_lengths_A": [12.135, 4.041, 5.201], "face": "(001)", "cells_in_the_ending": 1, "outer_planes_before_relaxing": "NiSn, Sn at 0.7 Å, Ni at 1.7 Å, Sn at 2.6 Å", "bare_work_function_eV": 4.44}, "fit": "3 cells of Ni₃Sn₄(001) on 5 of TiGa₃(001), with [130] along [120], in 70.3 Å² and 123 atoms; the film is strained by −2.1% and −2.3% in the plane and +2.2% along its normal", "values": {"work_of_separation_J_per_m2": 2.45, "shortest_distance_across_A": 2.36, "contact_potential_eV": 0.1}, "standard_errors": {}, "definitions": {"work_of_separation_J_per_m2": "The energy to part the interface into two relaxed slabs, with the film still strained.", "shortest_distance_across_A": "The shortest distance between an atom of the substrate and one of the film.", "contact_potential_eV": "The film's work function less the substrate's, on the bare faces that join."}, "search": ["the learned potential PET-MAD, with D3's dispersion, relaxed 32 placings of 2 pairs of endings, and has a work of separation of 2.76 J/m² for this one", "TiGa₃ ends, before relaxing and in one cell of its face, in TiGa, Ga₂ at 2.2 Å", "Ni₃Sn₄ ends, before relaxing and in one cell of its face, in NiSn, Sn at 0.7 Å, Ni at 1.7 Å, Sn at 2.6 Å"], "other_endings": ["in the same DFT with TiGa₃ ending in Ga₂, TiGa at 2.2 Å, which ranks 0.35 J/m² behind: contact potential −0.17 eV and work of separation 2.08 J/m²"], "bonding": "shortest distance across 2.36 Å (Ni–Ga, the film's atom first); contacts within 1.17 times their covalent radii and 0.7 Å of both atoms' shortest: Ni–Ga 5.7 per nm² at 2.36–2.76 Å, Sn–Ti 11.4 per nm² at 2.67–3.36 Å, Ni–Ti 5.7 per nm² at 2.76–2.99 Å, Sn–Ga 7.1 per nm² at 2.79–2.99 Å", "structure": {"cell_A": [[3.751, 7.501, 0.0], [-7.501, 3.751, 0.0], [0.0, 0.0, 40.32]], "symbols": "Ga Ga Ti Ga Ga Ga Ti Ga Ga Ga Ti Ga Ga Ga Ti Ga Ga Ga Ti Ga Ga Ga Ti Ga Ga Ga Ti Ga Ga Ga Ti Ga Ga Ga Ti Ga Ga Ga Ti Ga Ga Ga Ti Ga Ga Ga Ti Ga Ga Ga Ti Ga Ga Ga Ti Ga Ga Ga Ti Ga Ni Sn Sn Ni Sn Sn Ni Ni Sn Sn Ni Sn Sn Ni Ni Sn Sn Ni Sn Sn Ni Ni Sn Sn Ni Sn Sn Ni Ni Sn Sn Ni Sn Sn Ni Ni Sn Sn Ni Sn Sn Ni Ni Sn Sn Ni Sn Sn Ni Ni Sn Sn Ni Sn Sn Ni Ni Sn Sn Ni Sn Sn Ni", "substrate_atoms": 60, "positions_from_the_learned_potential_A": [[-1.88, 7.5, 6.94], [0.0, 5.63, 6.95], [0.0, 7.5, 9.19], [-1.87, 5.62, 9.07], [0.0, 5.63, 11.28], [-1.87, 7.5, 11.28], [-1.87, 5.62, 13.45], [0.0, 7.51, 13.44], [-1.86, 7.53, 15.6], [-0.02, 5.64, 15.58], [-3.82, 3.77, 17.8], [-1.88, 5.7, 17.71], [-5.63, 3.75, 6.94], [-3.75, 1.88, 6.95], [-3.75, 3.75, 9.19], [-1.87, 9.37, 9.07], [-3.75, 1.88, 11.28], [-5.63, 3.75, 11.28], [-1.87, 9.38, 13.45], [-3.75, 3.75, 13.47], [-5.63, 3.75, 15.66], [-0.03, 9.38, 15.64], [-3.8, 7.47, 17.62], [-1.81, 9.23, 18.08], [1.88, 3.75, 6.94], [-3.75, 5.63, 6.95], [-3.75, 7.5, 9.19], [-5.62, 5.62, 9.07], [-3.75, 5.63, 11.28], [1.88, 3.75, 11.28], [-5.62, 5.62, 13.45], [-3.75, 7.5, 13.44], [-5.65, 7.45, 15.58], [-3.76, 5.61, 15.6], [-3.72, 11.15, 17.71], [-5.72, 5.62, 18.0], [1.88, 7.5, 6.94], [-3.75, 9.38, 6.95], [-3.75, 11.25, 9.19], [1.88, 5.62, 9.07], [-3.75, 9.38, 11.28], [1.88, 7.5, 11.28], [1.87, 5.63, 13.43], [-7.49, 3.75, 13.45], [1.88, 7.54, 15.59], [-3.72, 9.38, 15.57], [-0.03, 3.82, 17.78], [1.89, 5.58, 17.51], [-1.88, 3.75, 6.94], [0.0, 1.88, 6.95], [0.0, 3.75, 9.19], [-1.87, 1.87, 9.07], [0.0, 1.88, 11.28], [-1.87, 3.75, 11.28], [-1.88, 1.88, 13.45], [0.0, 3.74, 13.43], [-1.87, 3.73, 15.62], [0.02, 1.87, 15.64], [0.1, 7.46, 17.77], [-1.88, 1.91, 17.76], [-4.33, 9.91, 33.24], [1.01, 7.53, 33.38], [-0.96, 4.78, 32.87], [1.18, 5.5, 31.78], [-4.12, 9.98, 30.77], [0.17, 7.24, 30.22], [-0.8, 4.84, 30.06], [-1.75, 6.61, 28.39], [2.26, 7.94, 28.28], [0.3, 5.2, 27.63], [2.47, 5.91, 26.67], [-1.61, 6.62, 25.71], [1.44, 7.63, 25.06], [0.44, 5.21, 24.95], [-0.47, 6.99, 23.25], [-1.45, 4.55, 23.2], [1.57, 5.59, 22.51], [-3.74, 10.12, 21.63], [-0.39, 6.94, 20.52], [2.55, 8.06, 20.09], [1.76, 5.62, 19.87], [-1.83, 2.41, 33.24], [-3.99, 3.77, 33.38], [-2.21, 8.53, 32.87], [-0.07, 9.25, 31.78], [-1.62, 2.48, 30.77], [-4.83, 3.49, 30.22], [-2.05, 8.59, 30.06], [-3.0, 10.36, 28.39], [-2.75, 4.19, 28.28], [-0.95, 8.95, 27.63], [-2.53, 2.16, 26.67], [-2.86, 10.37, 25.71], [-3.56, 3.88, 25.06], [-0.81, 8.96, 24.95], [-5.5, 3.25, 23.25], [-2.71, 8.34, 23.19], [-3.51, 1.84, 22.44], [-1.25, 2.54, 21.66], [-5.44, 3.44, 20.42], [-2.22, 4.21, 20.07], [-3.47, 1.87, 19.77], [-3.08, 6.16, 33.24], [-5.24, 7.53, 33.38], [0.29, 1.03, 32.87], [-5.07, 5.5, 31.78], [-2.87, 6.23, 30.77], [1.42, 3.49, 30.22], [0.45, 1.09, 30.06], [-0.5, 2.85, 28.39], [-4.0, 7.94, 28.28], [-5.95, 5.2, 27.63], [-3.78, 5.91, 26.67], [-0.36, 2.87, 25.71], [-4.81, 7.63, 25.06], [-5.81, 5.21, 24.95], [0.78, 3.25, 23.25], [-0.23, 0.84, 23.2], [-4.68, 5.59, 22.54], [-2.46, 6.28, 21.68], [0.91, 3.28, 20.53], [-3.49, 8.1, 20.2], [-4.34, 5.7, 19.96]], "relaxed_positions_A": [[-1.88, 7.5, 6.94], [0.0, 5.63, 6.95], [0.0, 7.5, 9.19], [-1.87, 5.62, 9.07], [0.0, 5.63, 11.28], [-1.87, 7.5, 11.28], [-1.87, 5.62, 13.47], [-0.01, 7.52, 13.44], [-1.88, 7.52, 15.61], [-0.04, 5.65, 15.62], [-3.8, 3.78, 17.83], [-1.92, 5.73, 17.85], [-5.63, 3.75, 6.94], [-3.75, 1.88, 6.95], [-3.75, 3.75, 9.19], [-1.87, 9.37, 9.07], [-3.75, 1.88, 11.28], [-5.63, 3.75, 11.28], [-1.88, 9.39, 13.47], [-3.76, 3.76, 13.48], [-5.63, 3.77, 15.67], [-0.03, 9.39, 15.67], [-3.81, 7.5, 17.67], [-1.79, 9.25, 18.09], [1.88, 3.75, 6.94], [-3.75, 5.63, 6.95], [-3.75, 7.5, 9.19], [-5.62, 5.62, 9.07], [-3.75, 5.63, 11.28], [1.88, 3.75, 11.28], [-5.63, 5.63, 13.47], [-3.75, 7.5, 13.43], [-5.65, 7.46, 15.6], [-3.77, 5.62, 15.64], [-3.7, 11.14, 17.77], [-5.71, 5.63, 18.06], [1.88, 7.5, 6.94], [-3.75, 9.38, 6.95], [-3.75, 11.25, 9.19], [1.88, 5.62, 9.07], [-3.75, 9.38, 11.28], [1.88, 7.5, 11.28], [1.86, 5.63, 13.46], [-7.5, 3.76, 13.44], [1.88, 7.55, 15.62], [-3.71, 9.38, 15.59], [-0.02, 3.84, 17.86], [1.88, 5.61, 17.53], [-1.88, 3.75, 6.94], [0.0, 1.88, 6.95], [0.0, 3.75, 9.19], [-1.87, 1.87, 9.07], [0.0, 1.88, 11.28], [-1.87, 3.75, 11.28], [-1.88, 1.88, 13.48], [-0.01, 3.75, 13.44], [-1.88, 3.75, 15.65], [0.0, 1.88, 15.65], [0.08, 7.48, 17.83], [-1.86, 1.92, 17.84], [-4.32, 9.88, 33.32], [1.02, 7.49, 33.45], [-0.95, 4.75, 32.95], [1.19, 5.46, 31.85], [-4.11, 9.95, 30.84], [0.18, 7.21, 30.29], [-0.79, 4.8, 30.14], [-1.74, 6.57, 28.47], [2.27, 7.9, 28.35], [0.31, 5.17, 27.71], [2.48, 5.87, 26.74], [-1.6, 6.58, 25.79], [1.45, 7.6, 25.14], [0.45, 5.18, 25.02], [-0.46, 6.95, 23.32], [-1.46, 4.51, 23.28], [1.58, 5.56, 22.55], [-3.71, 10.08, 21.67], [-0.35, 6.89, 20.57], [2.62, 8.06, 20.17], [1.83, 5.59, 19.89], [-1.82, 2.37, 33.32], [-3.98, 3.74, 33.45], [-2.2, 8.5, 32.95], [-0.06, 9.21, 31.85], [-1.61, 2.45, 30.84], [-4.82, 3.46, 30.29], [-2.04, 8.55, 30.14], [-2.99, 10.32, 28.47], [-2.74, 4.15, 28.35], [-0.94, 8.92, 27.71], [-2.52, 2.12, 26.74], [-2.85, 10.34, 25.79], [-3.55, 3.85, 25.14], [-0.8, 8.93, 25.02], [-5.51, 3.21, 23.33], [-2.72, 8.29, 23.26], [-3.51, 1.82, 22.51], [-1.23, 2.5, 21.75], [-5.42, 3.43, 20.43], [-2.18, 4.17, 20.16], [-3.42, 1.84, 19.85], [-3.07, 6.12, 33.32], [-5.23, 7.49, 33.45], [0.3, 1.0, 32.95], [-5.06, 5.46, 31.85], [-2.86, 6.2, 30.84], [1.43, 3.46, 30.29], [0.46, 1.05, 30.14], [-0.49, 2.82, 28.47], [-3.99, 7.9, 28.35], [-5.94, 5.17, 27.71], [-3.77, 5.87, 26.74], [-0.35, 2.83, 25.79], [-4.8, 7.6, 25.14], [-5.8, 5.18, 25.02], [0.78, 3.21, 23.31], [-0.23, 0.78, 23.28], [-4.68, 5.54, 22.57], [-2.44, 6.24, 21.76], [0.94, 3.24, 20.58], [-3.4, 8.06, 20.25], [-4.29, 5.69, 19.99]], "largest_force_eV_per_A": 0.023}, "run_times": ["structure search with the learned potential PET-MAD and D3 (123 atoms): 181 s on 16 vCPUs (AMD EPYC).", "r²SCAN+rVV10 relaxation of a slab in our DFT code, 5 runs (60 to 123 atoms): 29 to 238 s each on 16 vCPUs (AMD EPYC).", "r²SCAN+rVV10 single point of a slab in our DFT code, 5 runs (60 to 123 atoms): 48 to 261 s each on 16 vCPUs (AMD EPYC)."]}